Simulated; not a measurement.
{"material": "amorphous In₄₉Ga₃₂Mg₁₂Zn₇ oxide", "nominal_atomic_percent": {"Ga": 13.31, "In": 20.37, "Mg": 4.99, "O": 58.42, "Zn": 2.91}, "how_its_cells_were_made": "The learned potential PET-MAD-S 1.6 cooled 6 melts of about 101 atoms (starting temperature 3200 to 3600 K) at 69 to 79 K/ps, with its pressure corrected to DFT's, to 45% of their starting temperature, and then to 300 K in a few ps. VASP, in r²SCAN+rVV10 without spin, then relaxed each glass's atoms and volume at 0 K. Springs kept the hot anions from pairing. So fast a quench leaves more disorder than a real glass has, and the composition may really crystallise or unmix.", "cells": 6, "density": {"method": "The volume that VASP's r²SCAN+rVV10 gave after the learned potential's quench.", "known_error": "It was 4% from the measured density (root mean square) in 45 oxide glasses and dense films.", "g_per_cm3": 6.0}, "thermal_conductivity": {"method": "Calculated by the harmonic theory of Allen and Feldman, in r²SCAN+rVV10 without spin, by our plane-wave PAW DFT code. That relaxed each cell's atoms again at its volume, to 0.003 eV/Å, and found its force constants by perturbation theory, at 500 eV and Γ. They were interpolated to 4×4×4 wavevectors, with the long-ranged forces of the Born charges. A mode's diffusivity sums its couplings to the others by the heat flux, and we gave that sum's delta function a Gaussian's standard deviation of 1 to 1.1 meV, which is four spacings of the lower half of the modes. The modes have Bose–Einstein statistics, and the structure is frozen at every temperature. Anharmonicity, the long free paths of sound waves, any electrons' heat and a film's interfaces are left out.", "known_error": "It usually reads low, and it failed its check on films. For about 55 bulk oxide glasses at room temperature, it gave a median 0.8 of the measured value, and 0.65 to 1.1 for eight in ten. About a quarter of those were measured as diffusivities, which we multiplied by our own heat capacities. For 19 oxide and nitride films the median was 0.8 too, but that range was 0.5 to 1.6, and it predicted the changes between one laboratory's films no better than assuming none. In–Zn and In–Ga–Zn oxides read 0.45 to 0.75, and no oxide of Hf or Zr could be checked. Other temperatures are nearly unchecked, and the cold values can be much lower still, as Si₃N₄'s was at 100 K.", "numerical_tests": "In tests on three to fourteen oxide cells each, other k-points, a higher cutoff or HSE06 moved the value at 300 K by under 2%. Twice the atoms moved Al₂O₃'s by 2%, and SiO₂'s by −1 ± 8%. VASP's force constants, with our own sum, agreed within 3% in two cells.", "at_300_k_w_per_m_k": 0.804, "its_standard_error_over_the_cells": 0.007, "by_cell_at_300_k_w_per_m_k": {"1": 0.804, "2": 0.831, "3": 0.805, "4": 0.807, "5": 0.796, "6": 0.778}, "thermal_diffusivity_at_300_k_mm2_per_s": 0.313, "by_temperature_w_per_m_k": {"100 K": 0.443, "150 K": 0.588, "200 K": 0.688, "250 K": 0.756, "300 K": 0.804, "400 K": 0.861, "500 K": 0.891, "600 K": 0.91}}, "minimum_thermal_conductivity": {"method": "Cahill and Pohl's formula, for comparison, with the speeds of sound from Voigt's averages of VASP's r²SCAN+rVV10 elastic constants. For those a learned potential proposed how the ions follow a strain.", "known_error": "For about 75 oxides and nitrides, the value at 300 K was a median 1.0 times the measured one, and 0.7 to 1.6 for eight in ten. Such cells' Young's moduli average about a fifth under the measured ones, so the speeds are probably a tenth low.", "longitudinal_and_transverse_speeds_km_per_s": [5.1, 2.65], "at_300_k_w_per_m_k": 0.96, "at_high_temperature_w_per_m_k": 1.1}, "thermodynamics": {"method": "Our harmonic sums over the same r²SCAN+rVV10 modes of our DFT code, at constant volume.", "known_error": "They weren't checked against measurements. They leave out anharmonicity, expansion, the glass transition and the configurational entropy.", "heat_capacity_j_per_g_k": {"100 K": 0.185, "150 K": 0.274, "200 K": 0.342, "250 K": 0.392, "300 K": 0.428, "400 K": 0.473, "500 K": 0.499, "600 K": 0.514}, "vibrational_entropy_at_300_k_j_per_k_and_mole_of_atoms": 20.9, "zero_point_energy_mev_per_atom": 64.5}, "vibrations": {"method": "Our sums over the same harmonic r²SCAN+rVV10 modes and Allen–Feldman diffusivities of our DFT code, with the cells pooled. A participation ratio is 1 where all atoms share a mode's energy equally.", "known_error": "They weren't checked against measurements. In four cells of various glasses, VASP's wavenumbers agreed within about 5 cm⁻¹ (root mean square). So small a cell describes the lowest band poorly, and overstates a localised mode's participation ratio.", "columns": ["per cent of the modes", "their mean diffusivity in mm²/s", "per cent of the conductivity at 300 K", "their mean participation ratio at Γ", "per cent of the infrared intensity at Γ, by the Born charges of every cell"], "by_wavenumber_per_cm": {"0 to 50": [1.6, 0.885, 5.7, 0.16, 0.3], "50 to 100": [8.2, 0.488, 16.3, 0.26, 1.3], "100 to 150": [11.4, 0.411, 18.7, 0.31, 2.2], "150 to 200": [9.9, 0.377, 14.4, 0.37, 4.3], "200 to 250": [8.7, 0.302, 9.9, 0.39, 5.3], "250 to 300": [7.5, 0.232, 6.2, 0.36, 7.8], "300 to 350": [7.2, 0.218, 5.3, 0.32, 8.0], "350 to 400": [6.7, 0.227, 4.8, 0.29, 12.8], "400 to 450": [6.1, 0.239, 4.3, 0.26, 14.6], "450 to 500": [6.6, 0.242, 4.3, 0.27, 14.2], "500 to 550": [6.3, 0.228, 3.6, 0.25, 10.0], "550 to 600": [5.8, 0.212, 2.8, 0.24, 6.6], "600 to 650": [5.1, 0.184, 1.9, 0.18, 4.8], "650 to 700": [4.5, 0.143, 1.2, 0.13, 4.0], "700 to 750": [3.1, 0.08, 0.4, 0.07, 2.4], "750 to 800": [1.5, 0.04, 0.1, 0.04, 1.2], "800 to 850": [0.2, 0.006, 0.0, 0.02, 0.2]}}, "dielectric_response": {"method": "Perturbation theory in r²SCAN+rVV10 by our DFT code, on a shifted 2×2×2 mesh, with the ions' part from the harmonic modes at Γ. One soft mode can dominate that part in a cell, so these are medians over every cell.", "known_error": "These weren't themselves checked against measurements. In 356 oxide cells both constants were a median 2% above those of a method in VASP, whose static constant erred by about 25% against measured oxides. That one was 1.6 to 1.8 times too high for five of nine films with much La or Zr, and only 0.4 to 0.6 of the four highest measured constants, those of Nb₂O₅, SrTa₂O₆, LaLuO₃ and a bismuth borate.", "electronic_dielectric_constant": 4.05, "static_dielectric_constant": 14.6, "mean_born_charges_e": {"Ga": 2.9, "In": 3.22, "Mg": 2.08, "O": -2.07, "Zn": 2.16}}, "run_times": ["r²SCAN+rVV10 relaxation, perturbation theory with a field and Allen–Feldman sums in our DFT code, 6 runs (101 atoms): 544 to 802 s each on 16 vCPUs (AMD EPYC)."]}